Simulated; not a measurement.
{"formula": "Ba3Au4In2Ga2", "space_group": "P-3m1", "property": "magnetic ground state among collinear orders", "method": {"name": "r²SCAN", "program": "dft", "known_error": "On metals with no moment on V to Ni or in an f shell in our tests, it told rightly whether a magnet has a net moment or is an antiferromagnet in 4 of 7, gave moments to 7 of 18 that have no magnetic order, and made weak magnets' moments several times too large. Its competing phases and elements may have used any of our builds. Put on one zero, their energies agreed within 0.13 meV per atom in nine of ten, but about one magnetic run in fifty ended in another state."}, "notes": ["The moments are spins alone, and a site's is that within a sphere whose radius is about 0.4 of its atom's shortest bond.", "A label such as Ba2 counts that element's sites, in the structure's order.", "The values leave out spin–orbit coupling."], "caution": "Some of these results are doubtful; see the notes after them.", "values": {"magnetic_order": "antiferromagnetic", "kind_of_order_is_decided_in_this_method": true, "net_moment_μB_per_formula_unit": 0.0, "site_moments_μB": {"Ba2": [0.03, -0.03], "Ga": [0.09, -0.09]}, "list_of_orders": [{"order": "the ground state's order", "energy_meV_per_magnetic_atom": -18.4}, {"order": "parallel spins", "energy_meV_per_magnetic_atom": -4.7}, {"order": "no moments", "energy_meV_per_magnetic_atom": 0}]}, "structure": {"cell": {"a": 4.674, "c": 16.693}, "sites": [["Ba", "1a", 0, 0, 0], ["Ba", "2c", 0, 0, 0.2723], ["Au", "2d", "1/3", "2/3", 0.1357], ["Au", "2d", "1/3", "2/3", 0.6035], ["In", "2d", "1/3", "2/3", 0.4366], ["Ga", "2d", "1/3", "2/3", 0.8623]], "relaxed_in": "r²SCAN", "starting_structure": "a calculated one from the Alexandria database"}, "ground_state": {"method": "r²SCAN", "program": "dft", "energy_above_hull_meV_per_atom": 103}, "notes_on_the_results": {"notes": ["By their coarse meshes of k-points, the list's energies can be several meV off.", "Spins are parallel out to 4.67 Å, and opposed in all of the Ga–Ga pairs at 5.33 Å and in all at 7.09 Å. The spins form alternating (001) layers, 4.6 to 12.1 Å apart. Only some starts reach its moments, and DFT often gives such a metal moments that the real one lacks, so this one's may not be real.", "This is the lowest state found from seven collinear starts. The list's distances and energies, per Ga, are from rougher runs with fewer k-points, on the structure relaxed from parallel spins. With the full k-points, and relaxed only where that promised a gain, this state lies 18.4 meV per Ga below the state without moments. Relaxing this order promised next to no gain, so its structure is the one to which the parallel start relaxed."]}}